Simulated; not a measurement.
{"molecule": "InCpMe2", "what": "The cross section and rate for the ionisation of (cyclopentadienyl)dimethylindium by electrons, with its polarisability, in the gas", "formula": "C7H11In", "ligands": {"Cp": "cyclopentadienyl", "Me": "methyl"}, "about": "Each species is calculated as one molecule in vacuum, in its lowest form found. Molecules are chosen to fill series, and some have never been made.", "series": ["The ions of MCpMe2, in the gas", "The ions of InMe2X, in the gas", "The ions of InCp₃₋ₙMeₙ, in the gas", "The ions of InCpMeₙ, in the gas"], "method": {"structure": "The lowest form found of the neutral, a singlet, from starts that the learned potential OrbMol-v2 proposed. It was relaxed in ωB97X-D3(BJ), in PySCF.", "cross_section": "The binary-encounter-Bethe (BEB) model of Kim and Rudd (Phys. Rev. A 50, 3954), a formula with no fitted constant, on the binding and kinetic energies of Hartree–Fock orbitals from PySCF 2.15.1. Those are in def2-TZVP. The level with the largest share (100%) of the orbital that ωB97X-D3(BJ)'s ion lacks is moved to ωB97M-V's vertical ionisation energy, as is any that lies above that, and the others keep Hartree–Fock's energies, which are often too deep. The rates depend strongly on those levels, so they're rougher than the peak. It's the total over all the ions that a collision gives, but leaves out excitation followed by autoionisation. Orbitals of like energies are listed together. Atoms beyond Ne have that basis uncontracted, and SBKJC core potentials, after Huo and Kim (Chem. Phys. Lett. 319, 576). Ionisation from those cores is left out.", "on_G₀W₀'s_levels": "The same sum, on ωB97X-D3(BJ)'s orbitals in that basis, with their binding energies from PySCF's G₀W₀ (density-fitted, by analytic continuation), and with no level moved. Each estimates a band of the photoelectron spectrum, without spin–orbit coupling, though beyond about 20 eV a real band often breaks up into satellites. Levels that DFT puts deeper than 40 eV only keep DFT's energies, and are marked so. A level's make-up is Löwdin's, in the free atoms' orbitals.", "dipole_and_polarisability": "ωB97M-V without its VV10 term, in PySCF, with all electrons in x2c-TZVPPall and diffuse functions. The polarisability is the electronic part alone, from the dipole in small static fields."}, "checks_against_measurements": ["On 13 measured peak cross sections of main-group molecules (etchants, CO2 and halides of Si, Ga, Ge and Sn), BEB on Hartree–Fock's levels is off by a mean of 1.54 Å² (20.6%), and it misses the limits that were set beforehand (20% in values, 50% in their differences, and 85% of those with the right sign). Its mean signed error is -9.8%, and its largest is 3.71 Å². Its differences between related molecules are 38% off, and 10 of the 11 that are clearly not zero have the right sign. On those 13, BEB on G₀W₀'s levels is off by 22.7%, and misses the limits too. On 7 more (alcohols, oxides of nitrogen and C2H2), which are too few to judge, the two are off by 12.5% and 20.6%, or 16.1% and 19.5% with a rough value for SiMe4.", "The rates, and the cross sections away from the peak, aren't checked.", "On 240 measured photoelectron bands up to 20 eV, of 50 small closed-shell molecules with no metal (matched in order), G₀W₀ is off by a mean of 0.24 eV (1.6%) and at most 1.0 eV, which passes the limit of 3% that was set beforehand. On 58 measured first bands of closed shells, many with heavy atoms, G₀W₀ is off by a mean of 0.15 eV (1.3%) and at most 0.5 eV, which passes the limit of 3% that was set beforehand. Radicals' aren't checked.", "On 16 measured polarisabilities (of hydrides, halides, three metallocenes and OsO4), ωB97M-V is off by a mean of 0.31 Å³ (3.6%), which passes the limit of 6% that was set beforehand, as do its trends. It had no case like this one, so this counts as unchecked."], "vertical_ionisation_energy_eV": {"ωB97M-V": 7.99, "PBE0-D3(BJ)": 7.87, "r²SCAN-D4": 7.78, "B2GP-PLYP-D3(BJ)": 7.99, "CCSD(T)": 8.03}, "Hartree–Fock_orbitals_[binding_eV,kinetic_eV,electrons]": [[8.2, 29.6, 4, "moved to the ionisation energy"], [10.1, 30.7, 2], [11.9, 28.3, 2], [14.0, 36.3, 4], [14.3, 31.3, 2], [14.6, 26.5, 6], [14.7, 29.8, 4], [15.4, 24.2, 2], [18.8, 26.0, 2], [19.8, 35.7, 4], [24.5, 41.9, 4], [25.6, 45.8, 4], [27.7, 115.5, 10], [31.4, 38.8, 2], [96.9, 89.6, 6], [144.2, 59.7, 2], [305.2, 435.9, 14]], "BEB_cross_section_Å²": {"8 eV": 0.00335, "10 eV": 0.971, "12 eV": 2.13, "15 eV": 4.11, "20 eV": 8.62, "30 eV": 15.0, "50 eV": 20.3, "70 eV": 21.4, "100 eV": 20.8, "200 eV": 16.5, "500 eV": 9.77, "1000 eV": 5.96}, "its_peak": {"eV": 72, "Å²": 21.4}, "BEB_rate_coefficient_for_Maxwellian_electrons_m³_per_s": {"kT = 2 eV": {"value": 1.1e-15, "with_the_methods'_highest_and_lowest_ionisation_energies": [1.1e-15, 1.3e-15]}, "kT = 3 eV": {"value": 6.7e-15, "with_the_methods'_highest_and_lowest_ionisation_energies": [6.6e-15, 7.3e-15]}, "kT = 5 eV": {"value": 3.5e-14, "with_the_methods'_highest_and_lowest_ionisation_energies": [3.5e-14, 3.7e-14]}, "kT = 10 eV": {"value": 1.6e-13, "with_the_methods'_highest_and_lowest_ionisation_energies": [1.6e-13, 1.6e-13]}}, "on_G₀W₀'s_levels": {"G₀W₀_levels_[binding_eV,kinetic_eV,electrons,make-up]": [[8.1, 31.7, 4, "92% C 2p"], [9.6, 31.8, 2, "78% C 2p"], [11.2, 29.8, 2, "73% C 2p"], [12.7, 37.0, 4, "78% C 2p"], [13.2, 35.3, 4, "70% C 2p, 25% H 1s"], [13.8, 26.3, 8, "59% C 2p, 37% H 1s"], [14.0, 24.1, 2, "74% C 2p"], [17.0, 26.4, 2, "58% C 2p, 29% H 1s"], [17.6, 36.7, 4, "48% C 2p, 25% C 2s"], [21.5, 47.1, 4, "44% C 2s, 34% H 1s"], [21.9, 48.0, 4, "50% C 2s, 26% C 2p"], [23.9, 115.3, 6, "94% In 4d"], [24.0, 105.7, 4, "84% In 4d"], [26.3, 39.4, 2, "63% C 2s, 23% C 2p"], [84.8, 89.9, 6, "100% In 4p", "DFT's"], [127.9, 60.5, 2, "98% In 4s", "DFT's"], [279.2, 435.5, 14, "99% C 1s", "DFT's"]], "BEB_cross_section_Å²": {"10 eV": 0.879, "12 eV": 2.1, "15 eV": 4.78, "20 eV": 9.94, "30 eV": 17.2, "50 eV": 22.9, "70 eV": 23.9, "100 eV": 23.1, "200 eV": 18.3, "500 eV": 10.8, "1000 eV": 6.56}, "its_peak": {"eV": 70, "Å²": 23.9}, "BEB_rate_coefficient_for_Maxwellian_electrons_m³_per_s": {"kT = 2 eV": 1.1e-15, "kT = 3 eV": 7.1e-15, "kT = 5 eV": 3.9e-14, "kT = 10 eV": 1.8e-13}, "agreement": "Its first level, at 8.06 eV, is 1% above ωB97M-V's vertical ionisation energy without its spin–orbit shift. Its peak is 12% above that on Hartree–Fock's levels, and its rate at kT = 3 eV is 6% above theirs."}, "in_ωB97M-V": {"dipole_moment_D": 1.74, "mean_polarisability_Å³": 17.9}, "atoms_in_ωB97X-D3(BJ)_Å": "In 0.000 0.000 0.000; C -1.518 -1.775 -0.375; C -0.315 -2.044 -1.148; C 0.507 -2.890 -0.359; C -0.153 -3.148 0.857; C -1.385 -2.467 0.857; H -2.427 -1.310 -0.764; H -0.181 -1.812 -2.208; H 1.487 -3.271 -0.653; H 0.248 -3.734 1.686; H -2.120 -2.465 1.665; C 1.136 -0.075 1.794; H 0.695 0.590 2.552; H 2.168 0.258 1.604; H 1.151 -1.103 2.179; C -0.495 1.607 -1.333; H -1.116 1.239 -2.163; H -1.051 2.397 -0.804; H 0.416 2.061 -1.752", "run_times": ["ωB97X-D3(BJ) relaxations of a neutral species, with its vibrations, and its single points in four functionals and with spin–orbit coupling, and its ions at that structure, its Hartree–Fock orbitals and its dipole in small fields, in PySCF (19 atoms): 1,092 s on 8 vCPUs (AMD EPYC).", "ωB97X-D3(BJ) single points of a neutral and its cation, with the neutral's Hartree–Fock orbitals and G0W0 levels, in PySCF (19 atoms): 82 s on 8 vCPUs (AMD EPYC)."]}